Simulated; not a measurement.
{"formula": "Cs2CeYSe4", "space_group": "P-3m1", "property": "relaxed structure and formation energy", "method": {"name": "r²SCAN+rVV10", "program": "dft"}, "notes": ["A learned potential took the relaxation's first steps, and DFT finished it. No distortion of lower symmetry was looked for, except any that an order of spins or orbitals brings, so the crystal may be unstable against one.", "The hull is built from a list of measured and predicted phases of these elements, in the same method. Most of those were relaxed by a learned potential and then loosely by DFT, which in a few left the potential's cell as it was.", "In our tests the cohesive energies of 22 transition metals missed by 0.4 eV per atom on average, and a compound carries its elements' errors in proportion.", "A label such as Se1 counts that element's sites, in the structure's order.", "The formation energy is relative to bcc Cs, fcc Ce, hcp Y (ferromagnetic in r²SCAN+rVV10, unlike the real metal; the moments lower that metal by about 40 meV per Y atom) and trigonal Se.", "Our list of phases has no other structure of this formula, so none was compared.", "r²SCAN leaves the 4f electron of trivalent Ce at the Fermi level, which can make an insulator a metal. A partly filled 4f shell has several states in r²SCAN, and a calculation can end in one that is up to 0.1 eV per atom above the lowest.", "Beside the open 4f shell of trivalent Ce, Eu or Yb, the gap in r²SCAN+rVV10 usually opens at the 4f levels, and was 4 to 8 times too narrow in our tests on five oxides.", "r²SCAN+rVV10 can choose the wrong magnetic order, or give one to a crystal that really has none.", "The moment on Ce is the spin alone, without the orbital moment, which opposes the spin and is usually larger."], "caution": "Some of these results are doubtful; see the notes after them.", "structure": {"cell": {"a": 4.305, "c": 16.622}, "sites": [["Cs", "2d", "1/3", "2/3", 0.2538], ["Ce", "1a", 0, 0, 0], ["Y", "1b", 0, 0, 0.5], ["Se", "2d", "1/3", "2/3", 0.5913], ["Se", "2d", "1/3", "2/3", 0.9013]], "relaxed_in": "r²SCAN+rVV10", "before_relaxation": {"source": "a calculated one from the Open Quantum Materials Database", "space_group": "P-3m1", "cell": {"a": 4.364, "c": 16.736}, "sites": [["Cs", "2d", "1/3", "2/3", 0.2541], ["Ce", "1a", 0, 0, 0], ["Y", "1b", 0, 0, 0.5], ["Se", "2d", "1/3", "2/3", 0.5907], ["Se", "2d", "1/3", "2/3", 0.9005]]}}, "values": {"formation_energy_eV_per_atom": -2.029, "energy_above_hull_meV_per_atom": 5, "cohesive_energy_eV_per_atom": 4.66, "band_gap_eV": 0.75, "gap_is_direct": false, "least_direct_gap_eV": 0.76, "density_g_per_cm3": 5.05, "volume_Å3_per_atom": 33.35, "magnetic_order": "ferromagnetic", "kind_of_order_is_decided_in_this_method": false, "net_moment_μB_per_formula_unit": 1.0, "dimensions_of_bonding": 3, "is_polar": false, "nearest_neighbours_Å": {"Y–Se": 2.91, "Ce–Se": 2.98, "Cs–Se": 3.58}, "neighbours": {"Cs": "6 Se at 3.58 Å [CsSe₆ trigonal prism]", "Ce": "6 Se at 2.98 Å [CeSe₆ octahedron]", "Y": "6 Se at 2.91 Å [YSe₆ octahedron, angles 85 to 95°]", "Se1": "3 Y at 2.91 Å and 3 Cs at 3.58 Å", "Se2": "3 Ce at 2.98 Å and 3 Cs at 3.58 Å"}, "lowest_mixture_of_other_formulas": [{"formula": "CsCeSe2", "space_group": "R-3m", "share_of_atoms": 0.5, "formation_energy_eV_per_atom": -2.023, "structure_is_by_analogy": true}, {"formula": "CsYSe2", "space_group": "R-3m", "share_of_atoms": 0.5, "formation_energy_eV_per_atom": -2.045, "structure_is_by_analogy": true}], "energy_above_that_mixture_meV_per_atom": 5}, "notes_on_the_results": {"notes": ["Through its 6 Se, Ce shares edges with 6 Ce. Through its 6 Se, Y shares edges with 6 Y. That count leaves out Cs.", "The magnetic order is undecided, since the states that were compared may fill their orbitals differently.", "The band gap is indirect, from K to M. Both edges of the gap belong to the majority spin. The least direct gap within one spin lies at M."], "on_the_method": {"known_error": "On compounds with a large volume per atom in our tests, it missed measured formation enthalpies by 0.06 eV per atom and volumes by 1.7% on average. Its competing phases and elements may have used any of our builds. Put on one zero, their energies agreed within 0.13 meV per atom in nine of ten, but about one magnetic run in fifty ended in another state."}}, "run_times": {"relaxation_and_ground_state": ["The learned potential PET-MAD, first guess at the structure, which DFT may not use (8 atoms): 9 s on 4 vCPUs (Intel Xeon).", "r²SCAN+rVV10 single point, 4 runs (spin-polarised): from 20 s (8 atoms, 72 k-points, light settings) to 37 s (8 atoms, 36 k-points) on 4 vCPUs (AMD EPYC), summing to 1.8 min.", "r²SCAN+rVV10 single point, 9 runs (spin-polarised): from 18 s (16 atoms, 36 k-points, light settings) to 3.6 min (16 atoms, 80 k-points) on 16 vCPUs, summing to 13 min.", "r²SCAN+rVV10 relaxation, 4 runs (spin-polarised): from 46 s (8 atoms, 225 k-points, 5 steps) to 2.9 min (16 atoms, 80 k-points, 4 steps) on 16 vCPUs, summing to 7.9 min.", "r²SCAN+rVV10 single point (8 atoms, 72 k-points, light settings): 5 s on 4 vCPUs (AMD EPYC).", "r²SCAN+rVV10 single point with band energies, 5 runs (8 atoms, 225 k-points, spin-polarised): from 30 s to 58 s (both of those: bands at 82 k-points) on 16 vCPUs, summing to 3.5 min.", "Together these used 6.7 vCPU-hours."]}}